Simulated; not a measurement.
{"formula": "SnAs2Te4", "space_group": "Cmcm", "property": "Mössbauer parameters", "of": {"nucleus": "119Sn"}, "method": {"name": "r²SCAN+rVV10", "program": "dft", "known_error": "In our tests its isomer shifts missed 27 measured ones by 0.12 mm/s on average, and its splittings were typically a quarter off, and too large for tin(II)."}, "notes": ["The parameters are for atoms at rest. Velocities are for the γ ray of 23.87 keV. The splitting has the sign of eQVzz, for the excited level's tabulated quadrupole moment Q of −132 mb (Stone, IAEA, INDC(NDS)-0833, 2021).", "The isomer shift is against CaSnO₃ or SnO₂, from the density at the nucleus by a straight line that is fitted to the measured shifts of 27 sites. How well it ranks similar crystals hasn't been tested.", "Spin–orbit coupling is left out, which can move the gradients at and beside Sn and Te. In our tests it moved some heavy elements' by next to nothing, and Bi's in Bi₂Se₃ by over half."], "caution": "The crystal's structure or ground state is in some doubt; see the notes after the results.", "structure": {"cell": {"a": 4.14, "b": 13.683, "c": 14.435}, "sites": [["Sn", "4c", 0, 0.0771, 0.25], ["As", "8f", 0, 0.3568, 0.055], ["Te", "4a", 0, 0, 0], ["Te", "4c", 0, 0.4293, 0.25], ["Te", "8f", 0, 0.271, 0.6174]], "relaxed_in": "r²SCAN+rVV10", "starting_structure": "a calculated one from the Alexandria database"}, "values": {"sites": {"Sn": {"isomer_shift_mm_per_s": 3.27, "quadrupole_splitting_mm_per_s": -1.78, "Vzz_1e21_V_per_m2": 21.1, "asymmetry": 0.3, "Vzz_axis": "along c"}}}, "ground_state": {"method": "r²SCAN+rVV10", "program": "dft", "energy_above_hull_meV_per_atom": 64, "magnetic_order": "none"}, "notes_on_the_results": {"notes": ["By Löwdin's projections, Sn's valence shell holds 1.84 s and 2.03 p electrons, of which the p orbital along the axis of Vzz holds 0.58 electrons, and the two across it 0.73 each on average. These counts move charge from anions to cations, so they compare only between sites with like neighbours, and to about 0.03 electron. In our tests an imbalance of under 0.2 electron followed the gradient poorly. In a few test crystals an s electron was worth about +3.6 mm/s of shift, and a p electron −0.4.", "The remaining notes are on the crystal's structure and ground state.", "Another structure of this formula, one built by analogy in space group R-3m, lies 33 meV per atom below the crystal.", "The ground state's bands, in r²SCAN+rVV10, touch or overlap only slightly, and that functional can close a real gap."]}, "run_times": {"this_property": ["r²SCAN+rVV10 single point with electric field gradients, 2 runs (14 atoms): 13 s (240 k-points) and 32 s (450 k-points) on 16 vCPUs.", "r²SCAN+rVV10 single point (14 atoms, 240 k-points): 27 s on 16 vCPUs (AMD EPYC).", "Together these used 19 vCPU-minutes."]}}